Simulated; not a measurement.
{"formula": "RbLuSe2", "space_group": "R-3m", "property": "infrared spectrum", "method": {"name": "r²SCAN+rVV10, from the harmonic vibrations at Γ and the Born charges, with the response to a field in r²SCAN", "program": "dft", "known_error": "In our tests of r²SCAN on 200 measured infrared and Raman lines of 41 crystals, half of the frequencies were within 1.6% and nine in ten within 7%, soft ones worst, but no intensity was compared with a measurement."}, "notes": ["By symmetry, the optical modes are A1g + Eg, seen in Raman spectra alone; and 2A2u + 2Eu, seen in infrared spectra alone.", "Only a few kinds of bond are examined in naming a mode's motion, so it may also stretch others.", "The lines are at their harmonic, transverse frequencies. Stability away from Γ wasn't calculated. Intensities are areas, averaged over directions and for a mole of the formula as it's written. A relative one has the largest as 100, and is null where symmetry forbids the line. Brackets give the direction of the field that is absorbed. Only the main shares of the kinetic energy are given.", "The remaining notes are on the crystal's structure and ground state.", "The gap in r²SCAN+rVV10 is typically 20 to 30% too narrow, by our tests."], "values": {"infrared_active_lines": 4, "strongest_line_cm-1": 129, "its_intensity_km_per_mol": 548, "total_intensity_km_per_mol": 684, "highest_polar_longitudinal_frequency_cm-1": 204, "lines": [{"frequency_cm-1": 72, "symmetry": "Eu (⊥ c)", "relative_intensity": 0, "raman_active": false, "kinetic_energy": "Rb 75%, Lu 23%"}, {"frequency_cm-1": 116, "symmetry": "A2u (∥ c)", "relative_intensity": 11, "raman_active": false, "kinetic_energy": "Rb 79%"}, {"frequency_cm-1": 129, "symmetry": "Eu (⊥ c)", "relative_intensity": 100, "raman_active": false, "kinetic_energy": "Se 60%, Lu 35%", "motion": "stretches Lu–Se"}, {"frequency_cm-1": 133, "symmetry": "Eg", "relative_intensity": null, "raman_active": true, "kinetic_energy": "Se 100%"}, {"frequency_cm-1": 173, "symmetry": "A1g", "relative_intensity": null, "raman_active": true, "kinetic_energy": "Se 100%"}, {"frequency_cm-1": 178, "symmetry": "A2u (∥ c)", "relative_intensity": 14, "raman_active": false, "kinetic_energy": "Lu 50%, Se 50%", "motion": "stretches Lu–Se"}]}, "structure": {"cell": {"a": 4.113, "c": 23.645}, "sites": [["Rb", "3a", 0, 0, 0], ["Lu", "3b", 0, 0, 0.5], ["Se", "6c", 0, 0, 0.2314]], "relaxed_in": "r²SCAN+rVV10", "starting_structure": "a measured one from the Crystallography Open Database"}, "ground_state": {"method": "r²SCAN+rVV10", "program": "dft", "energy_above_hull_meV_per_atom": 0, "magnetic_order": "none"}, "notes_on_the_results": {"notes": ["The Born charges, as means over directions and each element's atoms, are 1.29 for Rb, 3.35 for Lu and −2.32 for Se. A line's dipole needn't follow from the mean Born charges, since their principal values run from 1.00 to 1.87 for Rb, from 1.72 to 4.17 for Lu and from −2.59 to −1.80 for Se."]}, "run_times": {"this_property": ["r²SCAN+rVV10 finite-difference Γ-point phonons with their ground state (4 atoms, 100 k-points): 30 s on 4 vCPUs (AMD EPYC).", "r²SCAN DFPT permittivity and Born charges with their ground state (4 atoms, 100 k-points, further k-points of its own for the field's response): 40 s on 4 vCPUs (AMD EPYC).", "Together these used 4.7 vCPU-minutes."]}}